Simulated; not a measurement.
{"formula": "C10H24BrN2NaO5", "space_group": "C2", "property": "Seebeck coefficient against doping and temperature", "of": {"carriers": "electrons"}, "method": {"name": "Boltzmann equation at a constant relaxation time, on HSE06's bands with spin–orbit coupling, as our own script fitted them to its levels and r²SCAN's", "program": "The DFT code and BoltzTraP2 26.3.1", "known_error": "In our only tests with gaps over 1 eV in r²SCAN, on three oxides and TiCoSb, whose gaps reach 2.2 eV, it fell short of all 14 measured coefficients, typically by a third. Our checks add no k-points between the lines that a note describes, so a value can occasionally be off by several times what they show, above all where many bands cross near an edge, as in a supercell."}, "notes": ["Each mass is that of one parabolic band with as many electrons and the same conductivity or Seebeck coefficient.", "The values without an axis are for grains of all orientations side by side. In so low a symmetry the axes are the conductivity's principal ones, which are found anew at each doping and temperature.", "While one sign of carrier conducts, the coefficient depends on how the relaxation time changes with energy, and not on its length. The second set of values has scattering in proportion to the density of states, which in doped crystals missed measurements by more, nearly always falling short, and sometimes had the wrong sign.", "Doping only moves the Fermi level in the static crystal's bands, which is crude at 10²¹ per cm³. Phonon drag and polarons are left out, and whether the crystal can be so doped or so heated isn't calculated.", "The remaining notes are on the crystal's structure and ground state.", "The gap in r²SCAN+rVV10 is typically 20 to 30% too narrow, by our tests."], "caution": "Some of these results are doubtful; see the notes after them.", "structure": {"cell": {"a": 8.939, "b": 6.441, "c": 12.957, "beta": 104.75}, "sites": [["Na", "2a", 0, 0.0001, 0], ["C", "4c", 0.0826, 0.5277, 0.3559], ["C", "4c", 0.0776, 0.7439, 0.7795], ["C", "4c", 0.115, 0.3606, 0.7835], ["C", "4c", 0.1886, 0.5663, 0.6459], ["C", "4c", 0.226, 0.7986, 0.8641], ["O", "2a", 0, 0.6392, 0], ["O", "4c", 0.1549, 0.1922, 0.1282], ["O", "4c", 0.2119, 0.9559, 0.9181], ["N", "4c", 0.0776, 0.5498, 0.7147], ["H", "4c", -0.0138, 0.7247, 0.8205], ["H", "4c", 0.0339, 0.3483, 0.833], ["H", "4c", 0.0477, 0.871, 0.7219], ["H", "4c", 0.092, 0.5506, 0.0206], ["H", "4c", 0.1025, 0.2277, 0.73], ["H", "4c", 0.0858, 0.3892, 0.4048], ["H", "4c", 0.1092, 0.6662, 0.4054], ["H", "4c", 0.1627, 0.5126, 0.3056], ["H", "4c", 0.1776, 0.4252, 0.5982], ["H", "4c", 0.1572, 0.7022, 0.5948], ["H", "4c", 0.2325, 0.3742, 0.8324], ["H", "4c", 0.1957, 0.0818, 0.3022], ["Br", "2b", 0, 0.046, 0.5]], "relaxed_in": "r²SCAN+rVV10", "starting_structure": "a measured one from the Crystallography Open Database"}, "values": {"net_doping_per_cm3": [1e+18, 1e+19, 1e+20, 1e+21], "seebeck_coefficient_microvolt_per_K": {"300 K": [-503, -310, -154, -97], "600 K": [-680, -482, -294, -143], "900 K": [-750, -552, -357, -175]}, "seebeck_coefficient_with_scattering_by_density_of_states_microvolt_per_K": {"300 K": [-428, -232, -53, 37], "600 K": [-566, -368, -175, -27], "900 K": [-643, -445, -249, -81]}, "seebeck_coefficient_by_axis_microvolt_per_K": {"best conducting": {"300 K": [-525, -332, -181, -115], "600 K": [-700, -502, -312, -143], "900 K": [-750, -552, -355, -162]}, "second": {"300 K": [-496, -302, -146, -86], "600 K": [-675, -478, -291, -147], "900 K": [-760, -562, -367, -193]}, "third": {"300 K": [-480, -285, -114, null], "600 K": [-637, -439, null, null], "900 K": [null, null, null, null]}}, "conductivity_over_relaxation_time_1e18_per_ohm_m_s": {"300 K": [0.018, 0.18, 1.3, 5.0], "600 K": [0.007, 0.069, 0.64, 4.4], "900 K": [0.0047, 0.047, 0.45, 3.7]}, "conductivity_over_relaxation_time_by_axis_1e18_per_ohm_m_s": {"best conducting": {"300 K": [0.021, 0.21, 1.6, 8.7], "600 K": [0.01, 0.1, 0.95, 7.3], "900 K": [0.007, 0.07, 0.69, 5.8]}, "second": {"300 K": [0.019, 0.19, 1.3, 4.7], "600 K": [0.007, 0.069, 0.63, 4.2], "900 K": [0.0047, 0.047, 0.46, 3.8]}, "third": {"300 K": [0.014, 0.13, 0.87, null], "600 K": [0.0039, 0.039, null, null], "900 K": [null, null, null, null]}}, "fermi_level_above_the_conduction_band_bottom_eV": {"300 K": [-0.09, -0.03, 0.04, 0.13], "600 K": [-0.28, -0.16, -0.04, 0.1], "900 K": [-0.5, -0.32, -0.14, 0.06]}, "conductivity_mass_in_electron_masses": {"300 K": [1.5, 1.6, 2.2, 5.6], "600 K": [4.0, 4.1, 4.4, 6.4], "900 K": [6.0, 6.0, 6.2, 7.5]}, "seebeck_mass_in_electron_masses": {"300 K": [1.1, 1.1, 1.4, 3.5], "600 K": [2.1, 2.1, 2.3, 2.8], "900 K": [2.4, 2.4, 2.5, 2.6]}, "highest_power_factor_over_relaxation_time_1e10_W_per_m_K2_s": {"300 K": 4.7, "600 K": 9.0, "900 K": 11}, "doping_at_that_power_factor_per_cm3": {"300 K": 1e+21, "600 K": 8e+20, "900 K": 1e+21}, "seebeck_coefficient_at_that_power_factor_microvolt_per_K": {"300 K": -97, "600 K": -154, "900 K": -178}, "with_a_coefficient_of_at_least_100_microvolt_per_K": {"highest_power_factor_over_relaxation_time_1e10_W_per_m_K2_s": {"300 K": 4.6}, "doping_at_that_power_factor_per_cm3": {"300 K": 9e+20}, "seebeck_coefficient_at_that_power_factor_microvolt_per_K": {"300 K": -100}}, "gap_of_these_bands_eV": 6.33}, "ground_state": {"method": "r²SCAN+rVV10", "program": "dft", "energy_above_hull_meV_per_atom": 121, "magnetic_order": "none"}, "notes_on_the_results": {"notes": ["The bands are r²SCAN's, corrected by a fit to HSE06's own levels at 60 k-points. Near the edges the fit misses a point that is left out of it by about 19 meV, on average.", "The bands have a gap of 6.33 eV, against a gap of 5.46 eV in r²SCAN with spin–orbit coupling.", "The sums count the calculated bands' states within 1.2 eV of the band edges, with BoltzTraP2's limit on the Fermi function's argument (fd._FD_XMAX) set to 60. For the second set, our script finds the mean squared velocity at each energy in bins of 0.005 meV, on up to eight randomly shifted k-meshes.", "BoltzTraP2 interpolated the bands from 328 k-points that symmetry leaves distinct, and misses further points near the edges by about 1 meV. The crystal's lattice planes lie up to 12.5 Å apart, so each k-point near a band edge was put on a line of 16 across the zone, at right angles to those planes. As a check, the sums were repeated with lines of half as many, and with a Fourier series that is smoother from one line to the next, each time with other random shifts. That changes the given tables of Seebeck coefficients and conductivities by 5% or less, with a coefficient's size taken as at least 86 μV/K and at most 500. Any that it changes by over 5%, or doesn't give, is null, as is an axis's coefficient wherever its conductivity is. So is any mass or power factor that rests on one, or itself changes by over 10%, or whose best doping isn't settled.", "The highest power factor is sought among the dopings of 10¹⁷ to 10²¹ per cm³ that give the coefficient the carriers' own sign, and leave the Fermi level within 0.5 eV of the gap. At 300 K it is still rising at one of those limits. At 300 K its coefficient is under 100 μV/K in size, so the carriers' own conduction of heat would leave a poor thermoelectric.", "The remaining notes are on the crystal's structure and ground state.", "Its volume ends 6% smaller than in the measured structure from which it began. The calculation leaves out thermal and zero-point expansion."]}, "run_times": {"this_property": ["r²SCAN single point (43 atoms, 30 k-points): 16 s on 4 vCPUs (AMD EPYC).", "r²SCAN single point (43 atoms, 120 k-points): 12 s on 16 vCPUs (AMD EPYC).", "r²SCAN single point with band energies, 2 runs (43 atoms, 30 k-points): 11 s (bands at 20 k-points) and 20 s (bands at 73 k-points) on 16 vCPUs (AMD EPYC).", "r²SCAN+SOC single point with band energies, 4 runs (43 atoms, 30 k-points): from 33 s (bands at 29 k-points) to 1.9 min (bands at 85 k-points) on 16 vCPUs (Intel Xeon), summing to 4.7 min.", "Gaussian-process model of a hybrid's correction to the bands, 5 runs: 1 to 3 s each on 4 vCPUs (Intel Xeon), summing to 12 s.", "HSE06+SOC single point with band energies, 4 runs (43 atoms, 15 k-points, light settings): from 3.1 min to 6.6 min (both of those: bands at 12 k-points) on 16 vCPUs, summing to 18 min.", "r²SCAN+SOC single point with band energies, 3 runs (43 atoms, 30 k-points): from 96 s to 2.2 min (both of those: bands at 97 k-points) on 16 vCPUs (Intel Xeon), summing to 6.0 min.", "BoltzTraP2, band interpolation and Boltzmann transport, 3 runs (43 atoms, 26 bands): from 23 s (168 irreducible k-points) to 28 s (328 irreducible k-points) on 4 vCPUs (AMD EPYC), summing to 78 s.", "Together these used 8.0 vCPU-hours."]}}